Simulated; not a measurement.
{"formula": "Y3Zn4Al7", "space_group": "C2/m", "property": "relaxed structure and formation energy", "method": {"name": "r²SCAN", "program": "dft", "known_error": "On alloys and other crystals with few anions or none in our tests, it missed measured formation enthalpies by 0.05 eV per atom and volumes by 1.5% on average. Its competing phases and elements may have used one too. Put on one zero, their energies agreed within 0.13 meV per atom in nine of ten, but about one magnetic run in fifty ended in another state."}, "notes": ["A learned potential took the relaxation's first steps, and DFT finished it. No distortion of lower symmetry was looked for, except any that an order of spins or orbitals brings, so the crystal may be unstable against one.", "The hull is built from a list of measured and predicted phases of these elements, in the same method. Most of those were relaxed by a learned potential and then loosely by DFT, which in a few left the potential's cell as it was.", "In our tests the cohesive energies of 22 transition metals missed by 0.4 eV per atom on average, and a compound carries its elements' errors in proportion.", "The states at the Fermi level are averaged over about 0.1 eV.", "A label such as Y1 counts that element's sites, in the structure's order.", "The formation energy is relative to hcp Y (ferromagnetic in r²SCAN, unlike the real metal; the moments lower that metal by about 40 meV per Y atom), hcp Zn and fcc Al.", "Our list of phases has no other structure of this formula, so none was compared."], "structure": {"cell": {"a": 15.805, "b": 4.173, "c": 9.796, "beta": 127.31}, "sites": [["Y", "2a", 0, 0, 0], ["Y", "4i", 0.3159, 0, 0.3101], ["Zn", "4i", 0.1287, 0, 0.8501], ["Zn", "4i", 0.3411, 0, 0.7292], ["Al", "2c", 0, 0, 0.5], ["Al", "4i", 0.1573, 0, 0.4237], ["Al", "4i", 0.3301, 0, 0.9729], ["Al", "4i", 0.4931, 0, 0.7092]], "relaxed_in": "r²SCAN", "before_relaxation": {"source": "a calculated one from the Alexandria database", "space_group": "C2/m", "cell": {"a": 15.851, "b": 4.216, "c": 9.878, "beta": 127.46}, "sites": [["Y", "2a", 0, 0, 0], ["Y", "4i", 0.3164, 0, 0.3119], ["Zn", "4i", 0.1295, 0, 0.8517], ["Zn", "4i", 0.3416, 0, 0.7288], ["Al", "2c", 0, 0, 0.5], ["Al", "4i", 0.1565, 0, 0.4233], ["Al", "4i", 0.3303, 0, 0.9721], ["Al", "4i", 0.4937, 0, 0.7082]]}}, "values": {"formation_energy_eV_per_atom": -0.45, "energy_above_hull_meV_per_atom": 17, "cohesive_energy_eV_per_atom": 3.55, "band_gap_eV": 0.0, "states_at_fermi_level_per_eV_per_atom": 0.38, "unenhanced_sommerfeld_coefficient_mJ_per_K2_per_mol_of_atoms": 0.89, "density_g_per_cm3": 4.63, "volume_Å3_per_atom": 18.35, "magnetic_order": "none", "dimensions_of_bonding": 3, "is_polar": false, "nearest_neighbours_Å": {"Zn–Al": 2.5, "Y–Zn": 3.04}, "neighbours": {"Y1": "6 Zn (4 at 3.10 and 2 at 3.15 Å) and 10 Al (4 at 3.28, 2 at 3.30 and 4 at 3.48 Å)", "Y2": "5 Zn (2 at 3.04, 2 at 3.08 and 1 at 3.59 Å) and 10 Al at 3.10 to 3.44 Å", "Zn1": "6 Al at 2.53 to 2.73 Å and 4 Y (2 at 3.04, 1 at 3.15 and 1 at 3.59 Å)", "Zn2": "5 Al at 2.50 to 2.62 Å and 4 Y (2 at 3.08 and 2 at 3.10 Å)", "Al1": "2 Zn at 2.73 Å, 6 Al (4 at 2.97 and 2 at 3.00 Å) and 4 Y at 3.12 Å [cuboctahedron]", "Al2": "3 Zn (2 at 2.58 and 1 at 2.62 Å), 5 Al (2 at 2.82, 1 at 3.00 and 2 at 3.14 Å) and 4 Y (2 at 3.16 and 2 at 3.30 Å)", "Al3": "4 Zn (1 at 2.50, 2 at 2.53 and 1 at 2.63 Å), 1 Al at 2.64 Å and 5 Y (2 at 3.10, 2 at 3.28 and 1 at 3.44 Å)", "Al4": "3 Zn (1 at 2.53 and 2 at 2.70 Å), 5 Al (1 at 2.64, 2 at 2.82 and 2 at 2.97 Å) and 4 Y (2 at 3.14 and 2 at 3.48 Å)"}, "shortest_distances_of_other_pairs_Å": {"Zn–Zn": 3.75, "Y–Y": 3.97}, "lowest_mixture_of_other_formulas": [{"formula": "YZn2Al2", "space_group": "I4/mmm", "share_of_atoms": 0.714, "formation_energy_eV_per_atom": -0.467, "structure_is_by_analogy": true}, {"formula": "YAl3", "space_group": "P6_3/mmc", "share_of_atoms": 0.286, "formation_energy_eV_per_atom": -0.468, "structure_is_from": "the Materials Project"}], "energy_above_that_mixture_meV_per_atom": 17}, "notes_on_the_results": {"notes": ["The relaxed crystal is itself among the listed phases, one from Alexandria.", "No lower state came from starting with parallel or opposed spins."]}, "run_times": {"relaxation_and_ground_state": ["The learned potential PET-MAD, first guess at the structure, which DFT may not use (14 atoms): 14 s on 4 vCPUs (Intel Xeon).", "r²SCAN single point, 5 runs (14 atoms): from 14 s (135 k-points, light settings) to 19 s (160 k-points, light settings) on 4 vCPUs (AMD EPYC), summing to 84 s.", "r²SCAN single point, 10 runs: from 8 s (14 atoms, 135 k-points, spin-polarised, light settings) to 29 s (28 atoms, 72 k-points, spin-polarised, light settings) on 16 vCPUs, summing to 2.7 min.", "r²SCAN relaxation, 2 runs (14 atoms, 5 steps): 15 s (160 k-points) and 16 s (375 k-points) on 16 vCPUs (AMD EPYC).", "r²SCAN single point with band energies (14 atoms, 200 k-points, bands at 241 k-points): 18 s on 16 vCPUs (AMD EPYC).", "Together these used 63 vCPU-minutes."]}}